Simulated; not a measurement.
{"step": "Ir(CH2CHCH2)(CO)3* → Ir(CH2CHCH)(CO)3* + H*", "face": "IrAl(110)", "about": "Part of a network of reactions for the thermal atomic layer deposition of IrAl on itself. The slab was cut from the crystal at rev-vdW-DF2's lattice (a = 3.006 Å), and is 6.5 Å thick, with its lowest 50% of atoms held and Al and Ir outermost. In rev-vdW-DF2 it had the lowest surface energy, by only 1 to 3%, of 8 endings of 5 low-index faces that aren't polar, each in its smallest cell, at chemical potentials midway between those of the film's equilibria with its two neighbouring solids. In rev-vdW-DF2's tests of this slab with Cl, CO and an adatom, a finer k-mesh than the energies' moved an energy of adsorption by up to 0.04 eV (2.2%), a wider cell (where the site was the same) by 0.02 eV (1.0%), and more held layers by 0.08 eV (4.1%), where the percentages are of those energies' mean size.", "method": "Plane-wave PAW DFT in our DFT code. rev-vdW-DF2 made the structures and vibrations, from starts that learned potentials proposed, and r²SCAN+rVV10, optB88-vdW and RPBE are single points on those structures. optB88-vdW is close kin to rev-vdW-DF2, so their agreement shows little, and RPBE has no dispersion, so it binds large fragments too weakly. A star marks what is adsorbed. Each fragment is alone in its cell on a clean face, where a film that grows is crowded and rough. Energies are electronic, with no zero-point energy unless they say so. The slab is Al56Ir56, with its lowest 56 atoms held, in a cell of 1.79 nm² by 25 Å, with a dipole correction. Its k-mesh is 2×2 shifted for structures and 2×2 shifted for energies, which are extrapolated from a Gaussian smearing of 0.2 eV. Each energy had a search for lower electronic states. rev-vdW-DF2's also tested for a magnet, and the other methods have spin only where it found one. Wavenumbers are with the slab held still, so by the reduced mass the stretch of a bond to one of its atoms is too low, by up to about half where that atom is much the lighter. Reactants and products are each at their lowest found, and apart, from runs that aren't among those timed here. For a metal complex that any cycle doses, a whole silane, H2, O2, O3 and N2O, that is only among the forms in which it lands from the gas. Free molecules and solids were relaxed in rev-vdW-DF2 too, in cells and meshes of their own, and each method has one cutoff for them and the slab. Atoms count as bonded within 1.22 times the sum of their covalent radii plus 0.1 Å, and hollows of different stacking aren't told apart.", "search": "The learned potential PET-MAD began 18 scans and 40 guesses with the bonds half made, and refined the lowest, which it also tried at 24 other places. Another learned potential climbed from 32 copies of the lowest tops. DFT tried 3 of the lowest paths, and a lower one may exist. Moves between sites and conformers are taken to be faster than the step. One calculator jumped between all these structures, which is the likely cause of any warning on its trajectory's energy.", "known_errors": ["Against 15 barriers of small molecules on Ru, Rh, Ir and NiAl, derived from measurements (three are those of functionals that match molecular beams, one of them RPBE), the mean absolute error was 0.41 eV (46% of the mean size) in rev-vdW-DF2, 0.50 (55%) in r²SCAN+rVV10, 0.35 (39%) in optB88-vdW and 0.16 (18%) in RPBE. On average rev-vdW-DF2 put the 7 from the gas 0.56 eV (77%) too low, the 5 splittings on the surface 0.29 eV (31%) too low and the 3 recombinations 0.28 eV (22%) too high. In rev-vdW-DF2, 29 differences between them of over 0.2 eV (0.87 on average) were 58% off, and 86% had the right sign. So rev-vdW-DF2 missed our pass mark (0.2 eV and 25%, with differences under 50% off and 85% right in sign). RPBE met it. Trends between faces are barely tested. No measured case had a halogen, a precursor or a large ligand, or was on Mo or a silicide.", "In all 26 whole reactions that were checked against tabulated enthalpies (of metal halides, carbonyls and RuO₄), all four methods put the way from the gaseous precursor to the film too far uphill, by a mean 1.6 to 1.9 eV a molecule (47% to 57% of the mean size). Their spread doesn't show this error, and how it's shared among the steps is unknown.", "A random 162 steps were searched again on PET-MAD alone, about three times as hard and from another seed. In rev-vdW-DF2 its top was over 0.1 eV lower (about 14% of a typical barrier) in 24, and that much higher in 11. Only 10 of the lower ones were converged saddles that lead to the products, and those were at most 0.5 eV lower.", "As a test of the program alone, VASP made r²SCAN+rVV10 single points on the same structures for 1099 steps of smaller fragments without spin. Its barriers differed from our DFT code's by a mean 0.004 eV (0.6% of their mean size), and by at most 0.03."], "outcome": "The top is a saddle that was converged on DFT's forces, with a negative curvature along its mode. DFT relaxations from its two sides gave the structures before and after it. Those could stop at 0.05 eV/Å, so either may be a shelf and no true minimum.", "top_above_the_reactants_eV": {"rev-vdW-DF2": 0.87, "r²SCAN+rVV10": 0.68, "optB88-vdW": 0.99, "RPBE": 0.9, "range": "0.31 eV, 36% of their mean size (0.31 eV without RPBE)"}, "top_above_the_free_molecule_eV": {"rev-vdW-DF2": -2.74, "r²SCAN+rVV10": -3.38, "optB88-vdW": -2.51, "RPBE": -0.79, "range": "2.59 eV, 110% of their mean size (0.87 eV without RPBE)", "signs": "agree"}, "reaction_energy_eV": {"rev-vdW-DF2": 0.08, "r²SCAN+rVV10": 0.04, "optB88-vdW": 0.18, "RPBE": 0.1, "range": "0.14 eV, of values near zero (0.14 eV without RPBE)", "signs": "agree"}, "rates": {"about": "By transition-state theory, at kT/h over the highest in free energy of the top and the two sides, with no tunnelling, diffusion or count of equivalent paths. Where two fragments meet, a constant is per site, and is to be multiplied by both coverages. The adsorbate's atoms vibrate harmonically on a rigid slab, with imaginary modes and those under 50 cm⁻¹ raised to that, which understates the entropy of what is loosely bound.", "°C": [200, 300, 400], "forward": {"rev-vdW-DF2_zero_point_change_to_the_top_eV": -0.19, "rev-vdW-DF2_prefactor_over_the_top_at_300_°C_per_s": "1.2e+13", "log10_rate_constant_per_s": {"rev-vdW-DF2": [5.8, 7.1, 8.1], "r²SCAN+rVV10": [7.8, 8.8, 9.5], "optB88-vdW": [4.5, 6.1, 7.2], "RPBE": [5.4, 6.8, 7.8], "range": [3.3, 2.7, 2.3], "range_without_RPBE": [3.3, 2.7, 2.3]}}, "backward": {"rev-vdW-DF2_zero_point_change_to_the_top_eV": -0.03, "rev-vdW-DF2_prefactor_over_the_top_at_300_°C_per_s": "2.6e+12", "log10_rate_constant_per_s": {"rev-vdW-DF2": [4.4, 5.8, 6.8], "r²SCAN+rVV10": [6.0, 7.1, 7.9], "optB88-vdW": [4.2, 5.6, 6.7], "RPBE": [4.2, 5.7, 6.7], "range": [1.8, 1.5, 1.2], "range_without_RPBE": [1.8, 1.5, 1.2]}}, "from_the_gas": {"about": "Of an ideal gas that is trapped at every collision, and then either leaves or takes this step, on 15 sites a nm².", "collisions_per_site_and_s_at_10_Pa": [4500.0, 4100.0, 3800.0], "log10_chance_per_collision": {"rev-vdW-DF2": [0.0, 0.0, 0.0], "r²SCAN+rVV10": [0.0, 0.0, 0.0], "optB88-vdW": [0.0, 0.0, 0.0], "RPBE": [0.0, 0.0, -0.2], "range": [0.0, 0.0, 0.2], "range_without_RPBE": [0.0, 0.0, 0.0]}}}, "in_rev-vdW-DF2": {"apart": {"Ir(CH2CHCH2)(CO)3*": "Ir to 2 Al and 2 Ir; C to 1 Ir (×3)", "Ir(CH2CHCH)(CO)3*": "Ir to 1 Al and 2 Ir; C to 1 Al and 1 Ir; C to 1 Ir (×4)", "H*": "H to 1 Ir"}, "along_the_path": {"before": {"eV_against_the_top_on_the_structures_mesh": -0.4, "parting_C2–H4_Å": 1.1, "bonded": "Ir to 1 Al and 2 Ir; C to 1 Ir (×4)"}, "top": {"eV_against_the_top_on_the_structures_mesh": 0.0, "parting_C2–H4_Å": 1.52, "bonded": "Ir to 1 Al and 2 Ir; C to 1 Al and 1 Ir; H to 1 Ir (×2); C to 1 Al; C to 1 Ir (×2)"}, "after": {"eV_against_the_top_on_the_structures_mesh": -0.36, "parting_C2–H4_Å": 2.38, "bonded": "Ir to 1 Al and 2 Ir; C to 1 Al and 1 Ir; H to 1 Ir (×2); C to 1 Al; C to 1 Ir (×2)"}}, "at_the_top": {"bonds_to_the_slab_Å": {"Ir1–Al(s)": [2.4], "Ir1–Ir(s)": [2.83, 2.85], "C2–Ir(s)": [2.15], "C2–Al(s)": [2.23], "H4–Ir(s)": [1.67], "C5–Al(s)": [2.51], "H6–Ir(s)": [1.93], "C10–Ir(s)": [1.96], "C14–Ir(s)": [1.89]}, "own_bonds_Å": {"C2–C5": 1.4, "C5–H6": 1.16, "Ir1–C7": 2.17, "C5–C7": 1.49, "Ir1–C10": 2.17, "C10–O11": 1.18, "Ir1–C12": 1.85, "C12–O13": 1.16, "Ir1–C14": 2.39, "C14–O15": 1.17}, "bader_charge_e": -1.3, "bader_charges_e": {"Ir1": -0.01, "C2": -0.41, "C5": -0.17, "C7": -0.12, "C10": 0.78, "O11": -1.09, "C12": 0.96, "O13": -1.09, "C14": 0.79, "O15": -1.09}, "work_function_eV": {"clean": 5.18, "with_it": 5.03}, "d_band_centre_of_the_bonded_atoms_when_clean_eV": -1.7, "largest_move_of_a_slab_atom_Å": 0.25, "wavenumbers_cm-1": "860i 51 60 69 78 81 94 128 139 171 206 216 269 291 309 368 379 444 446 452 461 469 511 526 546 589 622 770 824 885 1020 1068 1100 1170 1218 1396 1419 1810 1863 1877 2005 2293 2948 3004 3008", "structure_Å": "Ir1 0.00 0.00 2.00; C2 4.12 0.51 1.65; H3 4.26 1.40 2.28; H4 5.44 -0.24 1.55; C5 3.04 -0.32 1.95; H6 3.15 -1.45 1.71; C7 1.96 -0.02 2.93; H8 2.13 0.96 3.39; H9 1.96 -0.79 3.72; C10 -2.11 0.50 1.93; O11 -2.74 0.79 2.88; C12 -0.39 -1.52 2.98; O13 -0.61 -2.48 3.60; C14 0.40 2.35 1.86; O15 0.43 2.89 2.90; Al(s) 0.51 -0.90 -0.17; Ir(s) 0.45 1.95 0.01; Ir(s) -2.00 0.23 -0.02; Al(s) 2.89 1.10 -0.11; Ir(s) 5.33 0.09 -0.08; Ir(s) 2.99 -1.65 -0.20"}}, "notes": ["Whatever has over nine atoms other than H is in a wider cell than the rest. Each energy is taken against its own cell's clean slab."], "run_times": ["a search for a fragment's poses with the learned potential PET-MAD (127 atoms): 1,617 s on 16 vCPUs (Intel Xeon).", "a search for a step's saddles with the learned potential PET-MAD (127 atoms): 1,251 s on 16 vCPUs (AMD EPYC).", "rev-vdW-DF2 search for a saddle and its ends in our DFT code, with the learned potential PET-MAD choosing the steps, 2 runs (127 atoms): 893 to 1,990 s each on 16 vCPUs (AMD EPYC).", "rev-vdW-DF2 relaxation of a slab in our DFT code (112 atoms): 81 s on 16 vCPUs (AMD EPYC).", "rev-vdW-DF2 single point on a slab in our DFT code, with a search for lower electronic states, 3 runs (112 to 127 atoms): 57 to 543 s each on 16 vCPUs (AMD EPYC).", "r²SCAN+rVV10 single point on a slab in our DFT code, with a search for lower electronic states, 2 runs (112 to 127 atoms): 197 to 245 s each on 16 vCPUs (AMD EPYC).", "optB88-vdW single point on a slab in our DFT code, with a search for lower electronic states, 2 runs (112 to 127 atoms): 58 to 75 s each on 16 vCPUs (AMD EPYC).", "RPBE single point on a slab in our DFT code, with a search for lower electronic states, 2 runs (112 to 127 atoms): 50 to 52 s each on 16 vCPUs (AMD EPYC).", "searches for saddles and their ends with a learned potential, and not DFT (127 atoms): 8 s on one shared H100.", "rev-vdW-DF2 force constants of an adsorbate by finite differences in our DFT code, 3 runs (127 atoms): 806 to 893 s each on 16 vCPUs (AMD EPYC)."]}